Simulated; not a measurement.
{"formula": "CoPdSb4", "space_group": "P2/m", "property": "orbital make-up of the electronic states", "method": {"name": "r²SCAN, with Löwdin's projections of the states", "program": "our DFT code", "known_error": "In our tests on 61 crystals, our DFT code and VASP agreed within 0.05 eV on a centre and 1 point on a share nine times in ten, but another choice of orbitals often changes a share by 10 to 60% of itself, and typically moves a centre by 0.1 eV, or by 0.3 for an early metal's d and 0.7 for a metal's p."}, "notes": ["Our DFT code projects the states on free atoms' orbitals, made orthogonal by Löwdin's method, and our own script averages over energy, so counts and shares are approximate.", "A shell's centre is the mean energy of the middle 80% of its filled states, over all its element's atoms, and its marks are the means around their 10% and 90% points. Its count includes its share of the bonds, so a formally empty shell has one too.", "Energies are from the Fermi level, and states are counted down to −12 eV, or −17 for Sb 5s and Sb 5p. A shell may have gaps between its marks, so its centre is a mean and needn't be a level. Weight in a distant band can pull a mark far out, and the centre too.", "Densities of states are of both spins, and are converged to about 5%, except beside narrow peaks and in dips. Those at the Fermi level are averaged over about 0.1 eV, so beside a steep edge they take in its tail.", "The rest of the states lies in shells that aren't named, such as most elements' outer s, or in no orbital, as between the atoms. Most metals' empty p shells aren't projected on, so their neighbours' counts and shares take in part of that weight.", "These states are calculated without spin–orbit coupling, which would split Sb 5p.", "The remaining notes are on the crystal's structure and ground state.", "r²SCAN puts the magnetic metals Cr, Fe and Co too low in energy beside many of their compounds, so one that has been made can seem unstable, most of all where that element is among its competing phases."], "values": {"filled_shells": {"Co 3d": {"electrons_per_atom": 8.0, "centre_eV": -1.72, "lower_mark_eV": -3.2, "upper_mark_eV": -0.8}, "Pd 4d": {"electrons_per_atom": 9.2, "centre_eV": -3.89, "lower_mark_eV": -5.4, "upper_mark_eV": -2.5}, "Sb 5s": {"electrons_per_atom": 1.7, "centre_eV": -9.34, "lower_mark_eV": -11.4, "upper_mark_eV": -4.6}, "Sb 5p": {"electrons_per_atom": 3.3, "centre_eV": -3.15, "lower_mark_eV": -6.8, "upper_mark_eV": -0.8}}, "states_at_the_fermi_level_per_eV_per_atom": 0.25, "mean_states_per_eV_per_atom_in_ranges_from_the_fermi_level": {"−1.5 to 0 eV": 0.76, "−0.3 to 0 eV": 0.29, "0 to 0.3 eV": 0.24, "0 to 1.5 eV": 0.4}, "shares_at_the_fermi_level_percent": {"Sb 5p": 67, "Co 3d": 17, "Sb 5s": 6, "Pd 4d": 5, "the rest": 6}, "states_at_the_fermi_level_per_eV_per_atom_of_its_element": {"Co 3d": 0.25, "Pd 4d": 0.077, "Sb 5s": 0.021, "Sb 5p": 0.26}}, "structure": {"cell": {"a": 5.328, "b": 3.831, "c": 6.463, "beta": 89.9}, "sites": [["Co", "1a", 0, 0, 0], ["Pd", "1h", 0.5, 0.5, 0.5], ["Sb", "2m", 0.1966, 0, 0.6516], ["Sb", "2n", 0.2762, 0.5, 0.1264]], "relaxed_in": "r²SCAN", "starting_structure": "a calculated one, made by putting other elements into a structure from the Materials Project or the Crystallography Open Database and relaxing it with the learned potential PET-OMat"}, "ground_state": {"method": "r²SCAN", "program": "our DFT code", "energy_above_hull_meV_per_atom": 8, "magnetic_order": "none"}, "notes_on_the_results": {"notes": ["Within 1.5 eV of the Fermi level the density of states, per eV and atom and averaged over about 0.1 eV, is highest (1.21) at −1.20 eV. Within 1.5 eV of the Fermi level it is lowest (0.23) at +0.25 eV."]}, "run_times": {"this_property": ["Our DFT code, r²SCAN single point with density of states (6 atoms, 378 k-points, 2,210-point k-mesh for the density of states): 27 s on 16 vCPUs (AMD EPYC)."]}}